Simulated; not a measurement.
{"formula": "Ca2CoAlO5", "space_group": "P1", "property": "band gap and magnetic moments under pressure", "method": {"name": "r²SCAN+U (U = 2.3 eV on Co), from cells of slightly less and more volume with the shape and atoms relaxed, at 0 K", "program": "dft", "known_error": "In our tests of r²SCAN on nine mostly stiff crystals without moments, the gap's dE/d ln V was on average 1.0 eV from the measured one and its dE/dP 7 meV per GPa, though a soft crystal's error per GPa can be many times that, and those tests say nothing of a magnet's slopes."}, "notes": ["The remaining notes are on the crystal's structure and ground state.", "In our tests on oxides, the gap in r²SCAN with a U missed measured ones by 0.5 eV on average, and was about as often too wide as too narrow.", "r²SCAN+U can choose the wrong magnetic order, or give one to a crystal that really has none.", "With a U, an order of the d orbitals can distort a crystal far more than it really does."], "caution": "The crystal's structure or ground state is in some doubt; see the notes after the results.", "structure": {"cell": {"a": 5.227, "b": 5.532, "c": 8.222, "alpha": 109.07, "beta": 108.2, "gamma": 90.99}, "sites": [["Ca", "1a", 0, 0, 0], ["Ca", "1a", 0.2176, 0.2818, 0.4393], ["Ca", "1a", 0.4938, 0.5603, 0.9978], ["Ca", "1a", 0.715, 0.7196, 0.4395], ["Co", "1a", 0.1158, 0.64, 0.2183], ["Co", "1a", 0.617, 0.14, 0.2186], ["Al", "1a", 0.3223, 0.9662, 0.7223], ["Al", "1a", 0.8215, 0.3147, 0.7162], ["O", "1a", 0.2964, 0.7168, 0.522], ["O", "1a", 0.3478, 0.3874, 0.1916], ["O", "1a", 0.3771, 0.9149, 0.2451], ["O", "1a", 0.4859, 0.2503, 0.7197], ["O", "1a", 0.4933, 0.9359, 0.9333], ["O", "1a", 0.7815, 0.3459, 0.505], ["O", "1a", 0.8523, 0.3721, 0.193], ["O", "1a", 0.8803, 0.8868, 0.2461], ["O", "1a", 0.985, 0.0331, 0.7191], ["O", "1a", 0.9963, 0.5659, 0.9172]], "relaxed_in": "r²SCAN+U (U = 2.3 eV on Co)", "starting_structure": "a calculated one from the Materials Project"}, "values": {"gap_slope_with_pressure_meV_per_GPa": 21.9, "gap_slope_with_log_volume_eV": -3.04, "least_direct_gap_slope_with_log_volume_eV": -2.44, "log_moment_slope_with_log_volume": 0.09, "hydrostatic_bulk_modulus_GPa": 139}, "ground_state": {"method": "r²SCAN+U", "program": "dft", "energy_above_hull_meV_per_atom": 36, "band_gap_eV": 0.75, "magnetic_order": "ferromagnetic", "kind_of_order_is_decided_in_this_method": false}, "notes_on_the_results": {"notes": ["With 2% less and more volume (steps of 0.02 in ln V), and the shape and atoms relaxed, in the same magnetic order, the pressure changes by +2.92 and −2.62 GPa, which is a bulk modulus of 139 GPa. Each 1% of volume changes a by 0.32%, b by 0.29% and c by 0.37%, and the angles too.", "The r²SCAN+U gap changes by +61 meV when squeezed and by −61 meV when stretched, so dE/d ln V is −3.04 eV and dE/dP is 21.9 meV per GPa.", "The least direct gap changes by +47 meV when squeezed and by −51 meV when stretched, so its dE/d ln V is −2.44 eV and its dE/dP is 17.6 meV per GPa.", "The integral of the spin density's size, which is 0.35 μB per atom, changes by −0.17% when squeezed and by +0.19% when stretched, so d ln m/d ln V is 0.09. The net moment doesn't change.", "The remaining notes are on the crystal's structure and ground state.", "The crystal's relaxation began in space group C2 with 18 atoms in the primitive cell, and didn't keep that symmetry.", "The magnetic order is undecided, since an order that lay near or below parallel spins in rougher runs has no final run on this structure."]}, "run_times": {"this_property": ["r²SCAN+U relaxation in a fixed cell, 9 runs (36 atoms, 120 k-points, spin-polarised): from 3.1 min (1 step) to 13 min (6 steps) on 16 vCPUs (Intel Xeon), summing to 81 min.", "r²SCAN+U single point, 2 runs (18 atoms, 245 k-points, spin-polarised): 42 s to 2.0 min each on 16 vCPUs.", "r²SCAN+U single point with band energies, 3 runs (18 atoms, 245 k-points, spin-polarised): from 2.0 min to 2.7 min (both of those: bands at 85 k-points) on 16 vCPUs (Intel Xeon), summing to 7.1 min.", "Together these used 24 vCPU-hours."]}}